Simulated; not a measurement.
{"property": "how strain changes a hop's barrier", "host": "rhombohedral LaAlO3", "formula": "LaAlO3", "defect": "an interstitial B", "symbol": "B_i", "method": "Plane-wave PAW DFT, in a supercell of 160 sites with one k-point away from Γ, Gaussian smearing of 0.01 eV and no symmetry, at 0 K and without vibrations, dispersion or spin–orbit coupling. The starts are the lowest form and the highest saddle of the lowest path for long-range travel that a search with elastic bands had found in r²SCAN, without strain and with an older build. r²SCAN relaxed the atoms to 0.005 eV/Å without strain, and to 0.01 at each strain of the series. The saddle, to twice those forces, came from a minimum-mode search that tested its curvature and order once but not its ends, and was mostly followed by relaxations across that mode and our own Newton steps along it. HSE06 and PBEsol each moved the atoms again, without strain. Each method has its own lattice and elastic constants, and its cutoff's middle is 570 eV in r²SCAN, 510 eV in HSE06 and 510 eV in PBEsol. Each relaxed cell was searched for lower electronic states. A strained one starts from the unstrained structure and magnetic order, so another form may come lower under strain. Dipoles come from the stress less the perfect supercell's, averaged over the defect's own symmetry. Charged formation energies have Kumagai and Oba's correction, with r²SCAN's static permittivity and its slope in the strain. Their dipoles take the band edge's own slope, in place of the program's estimated offset. A barrier is a plain difference of energies.", "known_error": "This kind missed its check against measurements. The main methods missed five measured migration volumes, all small, by 93% of their mean size on average. Only one was in a host with a gap, germanium, where r²SCAN has the right sign but over twice the size. No saddle's anisotropy was checked. A migration volume can depend on the supercell's size, mostly in oxides and Ge. In r²SCAN a larger supercell changed 13 of 77 migration volumes by over 10% and 0.5 Å³, with a median of 19% among those. Ten of them were among the 32 in oxides, and two among the five in Ge.", "definitions": "Strain and stress are positive in tension. The conventional cell's a lies along x and its b in the plane of x and y, and tensors are listed as xx, yy, zz, yz, xz and xy. The elastic dipole is minus the formation energy's slope in the strain, with the atoms' chemical potentials fixed. The relaxation volume is that energy's slope in the pressure, where 1 Å³ is 6.24 meV/GPa. It's the crystal's change of volume at a fixed number of sites. An atom's listed neighbours are only its nearest, and may leave out bonds that are over about a tenth longer. A charged defect's values depend on where its electrons go, and have the Fermi level tied to the valence band's top unless they name the conduction band. Where a strain splits either edge, dipoles and slopes take its mean. The barrier is the saddle's energy over the lowest form's, which needn't lie beside it, and leaves out the defect's formation. The migration dipole is the saddle's less the mean over the lowest form's orientations, and a positive migration volume means that pressure raises the barrier. Under biaxial strain the crystal is a film on the named plane with a free face, and under uniaxial stress a bar along the named direction with free sides, both by linear elasticity. Slopes are for the printed orientation under each equivalent plane or direction. The series takes at each sign the one that lowers the energy most, as if the defect could turn, and does so for the form and the saddle separately, so it gives the easiest copy of this hop, which needn't be enough for long-range travel. The barrier's slopes hold only while a strain splits the lowest form's orientations by less than kT.", "notes": ["This host's stress is far from linear in a strain of 1%, so its elastic constants, and the volumes and slopes that rest on them, are rough.", "Another saddle on the path lay within 0.15 eV of this one, and could become the highest under strain.", "This charge needn't be the stable one at a given Fermi level.", "The series changes the barrier by more than the margin at which the search met another path's top. No such rival was strained, so at the larger strains this needn't be the barrier to travel.", "Without strain, one such path runs only within one plane, or any equivalent one, and the search found none as low that spreads further.", "At a uniaxial strain of +1% in r²SCAN, the lowest form may have changed its form, as its energy is 16 meV higher than the stresses account for.", "The series has no value for the lowest form at a biaxial strain of -2%, since the whole supercell distorted, so the strained host may not be stable around it.", "In r²SCAN even the far atoms around the saddle moved by a mean 0.10 Å, so its dipole probably depends on the supercell.", "At a uniaxial strain of +1% in r²SCAN, the saddle may have changed its form, as its energy is 17 meV higher than the stresses account for.", "The series has no value for the saddle at a biaxial strain of -2%, since the whole supercell distorted, so the strained host may not be stable around it."], "host_crystal": {"space_group": "R-3c", "a_b_c_Å": {"r²SCAN": [5.369, 5.369, 13.111], "HSE06": [5.359, 5.359, 13.07], "PBEsol": [5.354, 5.354, 13.05]}, "volume_per_atom_Å3": {"r²SCAN": 10.91, "HSE06": 10.83, "PBEsol": 10.8}, "bulk_modulus_GPa": {"r²SCAN": 200, "HSE06": 200, "PBEsol": 195}, "elastic_constants_in_r²SCAN_GPa": {"C11": 335, "C12": 164, "C13": 95, "C14": 47, "C24": -47, "C33": 427, "C44": 114, "C56": 47, "C66": 86}, "band_gap_eV": {"r²SCAN": 4.39, "HSE06": 5.46, "PBEsol": 3.94}, "gap_under_pressure_meV_per_GPa": {"r²SCAN": -5.9, "HSE06": -9.1, "PBEsol": -7.3}}, "lowest_form": {"charge": 3, "net_spin_μB": 0, "structure_in_r²SCAN": {"point_group_within_0.1_Å": "1", "in_words": "One B lies between the sites, with 3 O at 1.36 to 1.37 Å and 2 La at 2.51 to 2.52 Å. The host's other largest moves are O by 0.60 Å, O by 0.59 Å, La by 0.47 Å and La by 0.47 Å.", "nearest_atoms_Å": ["B 0.00 0.00 0.00", "O -0.97 -0.55 0.78", "O 0.44 1.24 0.36", "O 0.43 -0.74 -1.06", "La -1.04 1.33 -1.86", "La 2.29 -0.60 0.84"]}, "Bader_charges_and_volumes_in_r²SCAN": "B +2.35 e and 1.3 Å³; the perfect host's Al +2.60 e and 3.0 Å³; the perfect host's La +2.14 e and 16.6 Å³; the perfect host's O -1.58 e and 11.6 Å³", "elastic_dipole_eV": {"r²SCAN": [23.2, 11.6, 25.8, -8.0, 9.4, -7.0], "HSE06": [22.9, 10.8, 26.0, -8.1, 9.2, -7.4], "PBEsol": [22.1, 9.7, 24.2, -7.4, 9.6, -7.9]}, "relaxation_volume_Å3": {"r²SCAN": 16.0, "HSE06": 15.8, "PBEsol": 15.2}, "relaxation_volume_with_the_Fermi_level_at_the_conduction_band_Å3": {"r²SCAN": 13.2, "HSE06": 11.4, "PBEsol": 11.7}}, "saddle": {"charge": 3, "net_spin_μB": 0, "structure_in_r²SCAN": {"point_group_within_0.1_Å": "1", "in_words": "One B lies between the sites, with 3 O at 1.38 to 1.47 Å, 1 Al at 2.06 Å, 1 La at 2.49 Å and 1 La at 2.73 Å. The host's other largest moves are O by 0.94 Å, O by 0.59 Å, O by 0.56 Å and La by 0.51 Å.", "nearest_atoms_Å": ["B 0.00 0.00 0.00", "O 0.86 0.76 0.76", "O -0.27 -1.35 0.27", "O -1.31 0.66 0.09", "O 1.32 -0.03 -1.46", "Al -0.83 0.09 1.89", "La -1.01 0.10 -2.27", "La 2.16 -1.61 0.44"]}, "Bader_charges_and_volumes_in_r²SCAN": "B +2.29 e and 1.5 Å³", "elastic_dipole_eV": {"r²SCAN": [22.8, 8.0, 45.3, 3.0, 8.9, -4.0], "HSE06": [22.9, 4.4, 47.9, 3.9, 8.2, -3.7], "PBEsol": [21.3, 2.3, 47.3, 4.0, 7.6, -3.2]}, "relaxation_volume_Å3": {"r²SCAN": 19.9, "HSE06": 19.6, "PBEsol": 18.9}, "relaxation_volume_with_the_Fermi_level_at_the_conduction_band_Å3": {"r²SCAN": 17.1, "HSE06": 15.3, "PBEsol": 15.4}}, "hop": {"largest_moves_between_its_ends": "B by (-0.9, 0.0, 0.5) Å", "barrier_eV": {"r²SCAN": 1.73, "HSE06": 1.67, "PBEsol": 1.56}, "migration_dipole_eV": {"r²SCAN": [5.5, -9.3, 19.6, 3.0, 8.9, -4.0], "HSE06": [6.1, -12.4, 22.0, 3.9, 8.2, -3.7], "PBEsol": [5.4, -13.6, 23.2, 4.0, 7.6, -3.2]}, "migration_volume_Å3": {"r²SCAN": 3.9, "HSE06": 3.9, "PBEsol": 3.8}, "slopes_of_the_barrier": {"meV_per_%_of_biaxial_strain": {"(0 0 1)": {"r²SCAN": 125, "HSE06": 162, "PBEsol": 193}}, "meV_per_%_of_strain_under_uniaxial_stress": {"[1 0 0]": {"r²SCAN": -67, "HSE06": -84, "PBEsol": -102}, "[1 1 0]": {"r²SCAN": 179, "HSE06": 191, "PBEsol": 199}, "[0 1 0]": {"r²SCAN": -28, "HSE06": 0, "PBEsol": -22}}}, "classical_rates_with_an_assumed_prefactor_of_1e13_per_s": {"at_400_°C": {"log10_of_hops_per_s": {"r²SCAN": 0.0, "HSE06": 0.5, "PBEsol": 1.3}, "factor_at_1_GPa_of_pressure": {"r²SCAN": 0.65, "HSE06": 0.66, "PBEsol": 0.67}, "range_of_the_methods_in_decades": 1.3}}}, "agreement_of_the_methods": "Each of the defect's volumes and slopes has 3 methods. Of the 9 that aren't close to zero, they agree on every sign, and their range is a median 11% of the largest size.", "series_in_r²SCAN": {"hydrostatic_pressure": {"volume_change_%": [-1.5, 0.0, 1.5], "pressure_GPa": [3.11, 0.0, -2.89], "lowest_form": {"mean_distance_from_B_to_its_3_nearest_O_Å": [1.362, 1.363, 1.364]}, "saddle": {"mean_distance_from_B_to_its_3_nearest_O_Å": [1.415, 1.415, 1.416]}, "barrier_eV": [1.805, 1.731, 1.659]}, "biaxial_strain_on_(0 0 1)": {"strain_%": [-2.0, -1.0, 0.0, 1.0, 2.0], "stress_GPa": [-9.87, -4.75, 0.0, 4.41, 8.51], "volume_change_per_unit_strain": 1.56, "lowest_form": {"mean_distance_from_B_to_its_3_nearest_O_Å": [null, 1.362, 1.363, 1.364, 1.364]}, "saddle": {"mean_distance_from_B_to_its_3_nearest_O_Å": [null, 1.416, 1.415, 1.415, 1.414]}, "barrier_eV": [null, 1.616, 1.731, 1.883, 2.052]}, "uniaxial_stress_along_[1 0 0]_unless_another_is_named": {"strain_%": [-1.0, 0.0, 1.0], "stress_GPa": [-2.92, 0.0, 3.09], "volume_change_per_unit_strain": 0.35, "lowest_form": {"direction": ["[1 1 0]", null, "[1 0 0]"], "mean_distance_from_B_to_its_3_nearest_O_Å": [1.363, 1.363, 1.363]}, "saddle": {"direction": ["[1 1 0]", null, "[1 0 0]"], "mean_distance_from_B_to_its_3_nearest_O_Å": [1.412, 1.415, 1.415]}, "barrier_eV": [1.772, 1.731, 1.8]}}, "run_times": ["r²SCAN relaxation and search for lower states of the perfect supercell, in the DFT code (160 atoms): 339 s on 8 vCPUs (AMD EPYC).", "r²SCAN relaxation and search for lower states, in the DFT code (161 atoms): 158 s on 8 vCPUs (AMD EPYC).", "r²SCAN relaxations and searches for lower states under strain of the perfect supercell, in the DFT code, 4 runs (160 atoms): 477 to 950 s each on 8 vCPUs (AMD EPYC).", "r²SCAN relaxations and searches for lower states under strain, in the DFT code (161 atoms): 1,625 s on 8 vCPUs (Intel Xeon).", "r²SCAN saddle search and search for lower states, in the DFT code (161 atoms): 770 s on 8 vCPUs (AMD EPYC).", "r²SCAN saddle searches and searches for lower states under strain, in the DFT code (161 atoms): 1,979 s on 8 vCPUs (AMD EPYC).", "HSE06 relaxation and search for lower states of the perfect supercell, in the DFT code (160 atoms): 37 s on one H200.", "HSE06 relaxation and search for lower states, in the DFT code (161 atoms): 30 s on one H200.", "HSE06 saddle search and search for lower states, in the DFT code (161 atoms): 84 s on one H200.", "PBEsol relaxation and search for lower states of the perfect supercell, in the DFT code (160 atoms): 165 s on 8 vCPUs (AMD EPYC).", "PBEsol relaxation and search for lower states, in the DFT code (161 atoms): 150 s on 8 vCPUs (AMD EPYC).", "PBEsol saddle search and search for lower states, in the DFT code (161 atoms): 217 s on 8 vCPUs (AMD EPYC)."]}